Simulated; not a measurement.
{"formula": "C12H22CdN4O14", "space_group": "P-1", "property": "spin–orbit splittings at the band edges", "method": {"name": "r²SCAN with spin–orbit coupling", "program": "dft", "known_error": "In our tests on 11 semiconductors with no atom heavier than tellurium, r²SCAN's split-off energies were typically 5% under the measured ones (in Carrier and Wei, arXiv:cond-mat/0403409), while its gaps are usually too narrow, and its spin splittings have had only one test against measurement (Sakano et al., arXiv:1205.3005)."}, "notes": ["The bands, and so the gap, were made self-consistent with spin–orbit coupling, with no atom moved.", "The crystal has an inversion, which with time reversal keeps every level twofold, so no band's spins are split.", "Coordinates of k are in the reciprocal axes of the conventional cell.", "The remaining notes are on the crystal's structure and ground state.", "In a crystal of molecules, the gap in r²SCAN+rVV10 was typically 35 to 45% narrower than by G₀W₀ in our tests."], "values": {"r²SCAN_gap_without_the_coupling_eV": 3.53, "r²SCAN_gap_with_the_coupling_eV": 3.53, "valence_top_at": "near k = (0, 0.17, 0.5)", "conduction_bottom_at": "near k = (−0.04, 0.29, 0.17)", "valence_spin_splitting_meV": 0, "valence_spin_splitting_coefficient_α_eV_Å": 0, "conduction_spin_splitting_meV": 0, "conduction_spin_splitting_coefficient_α_eV_Å": 0}, "structure": {"cell": {"a": 6.771, "b": 8.709, "c": 9.583, "alpha": 63.85, "beta": 78.47, "gamma": 67.43}, "sites": [["N", "2i", 0.1414, 0.0774, 0.7477], ["N", "2i", 0.2443, 0.1762, 0.5009], ["H", "2i", 0.054, 0.432, 0.7006], ["H", "2i", 0.1971, 0.4828, 0.5174], ["H", "2i", 0.2376, 0.7127, 0.5909], ["H", "2i", 0.1885, 0.2954, 0.0339], ["H", "2i", 0.2454, 0.4579, 0.9039], ["H", "2i", 0.285, 0.2645, 0.3928], ["H", "2i", 0.3363, 0.3477, 0.6907], ["H", "2i", 0.3509, 0.8809, 0.18], ["H", "2i", 0.3322, 0.4123, 0.1394], ["H", "2i", 0.3274, 0.5542, 0.2003], ["H", "2i", 0.4651, 0.7831, 0.0637], ["Cd", "1a", 0, 0, 0], ["C", "2i", 0.1194, 0.7819, 0.7986], ["C", "2i", 0.1702, 0.9478, 0.695], ["C", "2i", 0.189, 0.2135, 0.6285], ["C", "2i", 0.1926, 0.3789, 0.634], ["C", "2i", 0.2357, 1.0076, 0.5392], ["C", "2i", 0.2911, 0.9261, 0.4254], ["O", "2i", 0.0469, 0.765, 0.9346], ["O", "2i", 0.1472, 0.664, 0.747], ["O", "2i", 0.2903, 0.7602, 0.4746], ["O", "2i", 0.328, 0.8247, 0.1182], ["O", "2i", 0.305, 0.3457, -0.0051], ["O", "2i", 0.3385, 0.0102, 0.2891], ["O", "2i", 0.3562, 0.426, 0.2304]], "relaxed_in": "r²SCAN+rVV10", "starting_structure": "a measured one from the Crystallography Open Database"}, "ground_state": {"method": "r²SCAN+rVV10", "program": "dft", "energy_above_hull_meV_per_atom": 100, "magnetic_order": "none"}, "notes_on_the_results": {"notes": ["Without the coupling, neither edge is a threefold level that lies clear of the other bands, so no split-off energy is given.", "The remaining notes are on the crystal's structure and ground state.", "Its volume ends 8% smaller than in the measured structure from which it began. The calculation leaves out thermal and zero-point expansion."]}, "run_times": {"this_property": ["r²SCAN single point, 2 runs (53 atoms): 10 s (36 k-points) and 18 s (100 k-points) on 16 vCPUs.", "r²SCAN single point with band energies, 2 runs (53 atoms, 36 k-points): 31 s (bands at 93 k-points) and 31 s (bands at 60 k-points) on 16 vCPUs (Intel Xeon).", "r²SCAN+SOC single point with band energies (53 atoms, 36 k-points, with a search for the band edges over many further k-points): 28 s on 16 vCPUs (AMD EPYC).", "Together these used 31 vCPU-minutes."]}}